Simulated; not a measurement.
{"formula": "CuGaTe2", "space_group": "I-42d", "property": "electronic permittivity and Born charges", "method": {"name": "HSE06 perturbation theory, with the ions held, on the structure from r²SCAN+rVV10", "program": "dft", "known_error": "In our tests of HSE06 on 19 crystals without moments, the electronic permittivity was typically 2% from the measured one, and at worst 35% too low."}, "notes": ["The structure's stability wasn't tested in HSE06.", "The values leave out spin–orbit coupling.", "The remaining notes are on the crystal's structure and ground state.", "r²SCAN+rVV10 puts Cu's and Ag's filled d levels too high, so such a compound's gap is typically 0.6 to 1.1 eV too narrow, and can close.", "With spin–orbit coupling a gap in r²SCAN+rVV10 is usually too narrow, so it needn't be nearer the real one than the gap without."], "caution": "Some of these results are doubtful; see the notes after them.", "values": {"electronic_permittivity": null, "refractive_index": null, "principal_refractive_indices": null, "birefringence": null, "reflectance_below_the_gap": null, "electronic_polarisability_Å3_per_formula_unit": null, "electronic_permittivity_tensor": null, "born_charges_e": null}, "structure": {"cell": {"a": 6.002, "c": 11.954}, "sites": [["Cu", "4a", 0, 0, 0], ["Ga", "4b", 0, 0, 0.5], ["Te", "8d", 0.2382, 0.25, 0.125]], "relaxed_in": "r²SCAN+rVV10", "starting_structure": "a calculated one from the Materials Project"}, "ground_state": {"method": "r²SCAN+rVV10", "program": "dft", "energy_above_hull_meV_per_atom": 0, "magnetic_order": "none"}, "notes_on_the_results": {"notes": ["The numbers that follow are only as calculated, and are too unsure to count as results. The response to a field didn't converge with the k-points of our usual mesh, and no finer one was run.", "Electronic permittivity ε∞, with the ions held: 8.88 in the plane of a and b and 8.85 along c, with a mean of 8.87. Well below the gap and above the vibrations, the mean gives a refractive index of 2.978, and the birefringence is 0.004, with the lower index for a field along c.", "Born charges in e, as means over directions: Cu +0.74, Ga +2.56, Te −1.65 (principal values −2.25, −1.41 and −1.30).", "Where the gap without exact exchange is narrow or closed, as it is here, HSE06's electronic permittivity can be far off.", "The remaining notes are on the crystal's structure and ground state.", "Learned potentials relaxed some other structures of this formula and put them higher, and DFT didn't calculate them, so one may still be lower."]}, "run_times": {"this_property": ["HSE06 single point (8 atoms, 36 k-points): 67 s on 16 vCPUs (AMD EPYC).", "HSE06 DFPT permittivity and Born charges with their ground state (8 atoms, 36 k-points): 18 min on 16 vCPUs (AMD EPYC).", "Together these used 5.2 vCPU-hours."]}}